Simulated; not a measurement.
{"formula": "Sr3Ga2SnSi", "space_group": "Imm2", "property": "optical response and colour of a metal", "method": {"name": "r²SCAN", "program": "dft", "known_error": "In our tests on 21 metals, its reflectance near 633 nm missed the measured one by 4 percentage points in the median, but by 19 to 28 in copper, TiN and AuAl₂, and in an earlier test by 38 in VN."}, "notes": ["The spectrum is that of independent particles, without local fields or spin–orbit coupling. The free electrons' damping isn't calculated, but taken as 0.1 eV. The transitions between bands are smeared by 0.1 eV, and their lifetimes, which would smooth peaks and dips, are left out.", "A reflectance is a flat surface's at normal incidence, and the colour is that of its mirror reflection in daylight. They and ε are means over polarisations. The film is free-standing and has that mean ε, and the sunlight is AM1.5G. The sphere is far smaller than the wavelength, and a value for a range is a mean over photon energy.", "The lowest plasmon is taken as the first energy at which ε₁ rises through zero with an ε₂ under 2, or under 5 if that zero is sharp. The strongest peak of energy loss can lie far higher. Over 8 eV ε₁ often grazes zero, so the plasmon can be many eV wide, and another zero could have counted. Its energy hasn't been tested against measurement."], "values": {"unscreened_plasma_energy_of_free_electrons_eV": 2.46, "least_unscreened_plasma_energy_over_polarisations_eV": 1.1, "polarisation_of_plasmon_and_onset": "along a", "lowest_plasmon_eV": 11.77, "interband_onset_eV": 0.36, "reflectance_percent": {"450 nm": 46, "550 nm": 45, "633 nm": 41, "650 nm": 40}, "permittivity_at_633_nm": {"ε1": 11, "ε2": 13}, "interband_ε2": {"0.5 eV": 3.1, "0.75 eV": 4.4, "1 eV": 11, "1.25 eV": 11, "1.5 eV": 10, "2 eV": 13, "3 eV": 13, "5 eV": 6.5}, "colour_CIELAB": {"L*": 72, "a*": -3, "b*": -3, "C*": 4}, "sunlight_absorbed_by_an_opaque_piece_percent": 58, "daylight_through_a_10_nm_film_percent": 27, "width_of_hyperbolic_range_eV": 0.43, "absorption_of_a_small_sphere_in_water_um2_per_um3": {"400 to 700 nm": 12, "700 to 1350 nm": 4.5}, "mean_interband_ε2_from_800_to_2500_nm": 8.4}, "structure": {"cell": {"a": 4.312, "b": 4.869, "c": 19.314}, "sites": [["Sr", "2a", 0, 0, 0], ["Sr", "2a", 0, 0, 0.3647], ["Sr", "2b", 0, 0.5, 0.6766], ["Ga", "2b", 0, 0.5, 0.1123], ["Ga", "2b", 0, 0.5, 0.2381], ["Sn", "2a", 0, 0, 0.8192], ["Si", "2a", 0, 0, 0.5421]], "relaxed_in": "r²SCAN", "starting_structure": "a calculated one from the Open Quantum Materials Database"}, "ground_state": {"method": "r²SCAN", "program": "dft", "energy_above_hull_meV_per_atom": 23, "magnetic_order": "none"}, "notes_on_the_results": {"notes": ["The free electrons' plasma energy is 2.46 eV (3.1 along a, 2.7 along b and 1.1 along c). The plasmon is given for light polarised along a, where the crystal conducts best. That polarisation's ε₁ first rises through zero at 0.69 eV, but with an ε₂ of 4.9 that is too damped to count as a plasmon. With such a loss a zero counts only if its width is under a fifth of its energy, and this one's width is 0.15 eV, which depends on the assumed damping. The lowest zero that is sharp, or has little loss, is the plasmon at 11.77 eV.", "Up to 8 eV, the mean ε₂ of the transitions between bands has a local peak of 18 at 2.4 eV. For light polarised along a, the ε₂ of the transitions between bands first reaches 1 at 0.36 eV. A clear window, in which it stays under 1 just above the plasmon, is looked for only where the plasmon lies under 5 eV.", "At 633 nm, by axis, ε is 13 + 17i along a, 9.0 + 6.2i along b and 10 + 16i along c. Depending on the polarisation, it reflects 46% along a, 31% along b and 45% along c, a contrast of 15 points.", "Between 0.5 and 5 eV, a small sphere of it in water absorbs with its most prominent peak at 0.79 eV, where its cross-section for each volume is 8.0 μm² per μm³ and ε is −3.0 + 4.4i for the polarisation that absorbs most. By 5 eV that cross-section has risen further, to 80. The sphere's plasmon needs ε₁ near −3.5 and a small ε₂.", "From 0.3 eV, the lowest energy that is looked at, to 0.73 eV the crystal is hyperbolic: ε₁ is negative for one polarisation and positive for another, and in both larger in size than ε₂. The loss matters least at 0.37 eV, where ε is −48 + 19i along a, −44 + 24i along b and 18 + 3.7i along c. Its upper end is set by the negative ε₁, and just beyond it ε is −4.8 + 4.9i along b."]}, "run_times": {"this_property": ["r²SCAN single point with independent-particle optics (7 atoms, 320 k-points, 160-point k-mesh for the optics, 109 bands, k·p interpolation between the k-points): 93 s on 4 vCPUs (AMD EPYC)."]}}